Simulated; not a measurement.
{"material": "rutile TiO₂ with 3 Si for Ti in 8 formula units, with its cations in a quasi-random order, stress-free", "wanted": "its permittivity, soft modes and gap, as a capacitor's dielectric", "series": ["rutile TiO₂ with 3 M for Ti in 8 formula units, with its cations in a quasi-random order, stress-free: M changes", "rutile TiO₂ with n times 1 Si for Ti, with its cations in a quasi-random order, stress-free: the share changes"], "method": "Plane-wave PAW DFT in VASP 6.6.1 (a patched build, r10), at 0 K and without spin, in a neutral periodic cell, Ti₅Si₃O₁₆. It has a cutoff of 600 eV, mostly the GW potentials, a correction for Pulay stress, and 16 k-points, moved a quarter of a step off Γ. Its cations' order is the one in that cell whose pair correlations are nearest to a random alloy's. The learned potential PET-MAD searched for distortions from 34 shaken starts, and PBEsol relaxed its lowest minimum. As the cell repeats, its added Si atoms form endless rows of sites under 4.7 Å apart. Each functional relaxed the atoms and the lattice itself, and went on downhill wherever a vibration at Γ was unstable, alone or with a strain, whose stiffness was taken from the learned potential. So only distortions with this cell's period were tried. Force constants are by central differences: along all 69 directions in PBEsol, and along the soft and polar ones (11 in r²SCAN+rVV10 and 16 in the LDA) in the others, with PBEsol's between the rest. Optical permittivities and Born charges are by perturbation theory, which VASP doesn't have for meta-GGAs. So each permittivity that is labelled r²SCAN+rVV10 has that functional's structure and forces, but PBEsol's optical part and Born charges on that structure. For fields of 1 MV/cm, the atoms are relaxed at fixed strain under the field's forces on their zero-field Born charges, with the symmetry that the field leaves. Gaps are on a finer mesh through Γ. A hybrid's is for the r²SCAN+rVV10 structure, as PBEsol's gap there plus the hybrid's change from it on a coarse mesh. The dielectric-dependent hybrid is PBE0 with its share of exact exchange set to 1 over PBEsol's mean optical permittivity there.", "definitions": "Permittivities are relative and at fixed strain, for one domain with classical ions at 0 K, and have no part from moving walls, hopping defects or carriers. a, b and c are the conventional axes of the ideal rutile structure, as this cell deforms them. Where it shears them, values along a, b and c are along the three perpendicular directions that lie nearest to them. A mean is a third of the trace. A numerical range is for every force constant being 0.1 eV/Å² stiffer or softer, and a permittivity is given as over a value where a direction that carries a dipole is too flat to resolve. The permittivity between two fields is the change in electric displacement over the change in field, each applied to the relaxed cell. An axis's soft mode is the lowest transverse vibration that gives at least a tenth of the ions' permittivity along it, or else the one that gives most. Where several give about a tenth, a slight change in the forces can change which that is. A negative frequency is an imaginary one. A polar distortion is one that allows a polarisation which the ions on their ideal sites wouldn't, and may be only a dopant's off-centring. Shifts are from the nearest ideal sites, less the anions' mean shift. Their polarisation has no part from the electrons, and includes that of the atoms that move around a dopant or vacancy, which isn't ferroelectricity. Space groups hold within 0.012 Å, and coordinations are Hoppe's effective ones. A cell's framework is the bonds of the cations on Ti's sites, up to 1.3 times each one's mean length. The cell counts as its phase while it keeps most of the ideal framework's bonds, gains few others, and keeps roughly its shape, so it may be tilted, distorted, or rebuilt around a dopant.", "known_errors": ["Against measurements, where the first method is judged by marks that were set beforehand. In these checks alone, a cell with any polar distortion counts as having a 1/ε of 0, since none of the measured crystals is ferroelectric.", "1/ε of rutile, anatase, SnO₂ and GeO₂ at room temperature, in r²SCAN+rVV10, PBEsol and the LDA: 7 values are off by a mean 27%, 31% and 21%, or with signs −23%, −31% and −19% (mark 20%). That misses.", "1/ε of rutile, titanates and BaZrO₃ under 50 K, in r²SCAN+rVV10, PBEsol and the LDA: 6 values are off by a mean 32%, 49% and 31%, or with signs −27%, −49% and −2.7% (mark 20%). That misses.", "1/ε between undoped oxides or their axes, in r²SCAN+rVV10, PBEsol and the LDA: 20 changes are off by 23%, 24% and 26% of their mean size (mark 50%); the sign is right in 20, 20 and 20 of 20 (mark 80%). That passes. Scored again afterwards, with each polar cell's own permittivity: 20 changes are off by 24%, 26% and 26% of their mean size; the sign is right in 20, 19 and 20 of 20.", "1/ε with doping or alloying, in rutile, perovskites and MgO, where Al in rutile has only a sign, in r²SCAN+rVV10, PBEsol and the LDA: 7 changes are off by 132%, 122% and 136% of their mean size (mark 50%); the sign is right in 8, 5 and 7 of 10 (mark 80%). That misses. Scored again afterwards, with each polar cell's own permittivity: 7 changes are off by 62%, 72% and 63% of their mean size; the sign is right in 8, 6 and 7 of 10.", "SrTiO₃'s permittivity between ±1 MV/cm at room temperature, from a fit that is probably extrapolated, and which of two directions in rutile a field lowers more, in r²SCAN+rVV10, PBEsol and the LDA: 1 value is off by 39%, 54% and 17%, or with signs 39%, 54% and 17% (mark 30%); the sign is right in 1, 1 and 1 of 1 (mark 100%). That misses.", "Undoped oxides' soft modes at room temperature, in r²SCAN+rVV10, PBEsol and the LDA: 11 values are off by a mean 17%, 27% and 15%, or with signs −14%, −27% and −9% (mark 15%). That misses.", "Undoped oxides' lattice constants at room temperature, in r²SCAN+rVV10, PBEsol and the LDA: 12 values are off by a mean 0.2%, 0.3% and 1.2%, or with signs −0.2%, −0.3% and −1.2% (mark 0.5%). That passes.", "Undoped oxides' optical permittivity, which for the first method is PBEsol's on its structure, in r²SCAN+rVV10, PBEsol and the LDA: 7 values are off by a mean 15%, 16% and 15%, or with signs 15%, 16% and 15% (mark 10%). That misses.", "Undoped oxides' gaps, mostly optical ones, in HSE06, the dielectric-dependent hybrid, r²SCAN+rVV10, PBEsol and the LDA: 18 values are off by a mean 8%, 6%, 29%, 42% and 40%, or with signs −2.6%, 3.0%, −29%, −42% and −40% (mark 10%); 11 changes are off by 38%, 20%, 38%, 48% and 43% of their mean size (mark 50%); the sign is right in 10, 11, 10, 9 and 10 of 11 (mark 80%). That passes.", "Undoped rutile TiO₂ is much too soft here. Its permittivity in r²SCAN+rVV10 is about 270 along a and 440 along c, against a measured 90 and 167 at room temperature, and 115 and 251 at 4 K (Samara and Peercy). So it probably turns polar too readily with strain or dopants. In PBEsol even the stress-free crystal distorts, by its vibration at (½, ½, ¼), which the real one doesn't.", "A ferroelectric cell's permittivity is that of one frozen domain. So a dopant or strain that makes it more polar can lower it here, and yet raise it at room temperature, by bringing the Curie point nearer. No such permittivity has a check against measurements.", "A finer k-mesh moved a soft mode's force constant by up to 0.1 eV/Å² in rutile, anatase and SrTiO₃, which is about 3% of a permittivity of 100, and 30% of one of 1,000. Equivalent axes can differ by as much. Four cases were repeated whole on finer meshes, which moved their gaps by under 1%.", "In the first 63 repeats in Quantum ESPRESSO, with other potentials, PBEsol's 1/ε differed by a median 3%. Soft crystals differed more: KTaO₃'s permittivity was about 330 here and 2,500 there, and BaO's 109 and 75.", "A doped cell is one arrangement, and not an average over them. So the arrangement, and the cell's shape, can decide the sign of a change, and of a trend with the share.", "The learned potential slightly favours polar forms. Of the first 135 cells that were searched again from another seed, two ended lower, by 1 and 4 meV per formula unit. "], "static_permittivity_along_a_b_c": {"r²SCAN+rVV10": [47.8, 51.5, 35.2], "PBEsol": [44.4, 46.3, 37.3], "LDA": [47.8, 47.8, 38.1]}, "mean_static_permittivity": {"r²SCAN+rVV10": 44.8, "PBEsol": 42.7, "LDA": 44.6}, "principal_static_permittivities": {"r²SCAN+rVV10": [33.0, 37.7, 63.8], "PBEsol": [31.5, 38.1, 58.4], "LDA": [29.6, 39.3, 64.9]}, "optical_permittivity_along_a_b_c": {"PBEsol on the r²SCAN+rVV10 structure": [5.66, 5.62, 6.64], "PBEsol": [5.65, 5.62, 6.65], "LDA": [5.82, 5.82, 6.7]}, "along b (the most polarisable axis in PBEsol)": {"static_permittivity's_numerical_range": {"r²SCAN+rVV10": [49.9, 53.3], "PBEsol": [45.2, 47.6], "LDA": [46.8, 48.9]}, "permittivity_between_fields_of_±1_MV_per_cm": {"r²SCAN+rVV10": 51.0, "PBEsol": 46.0, "LDA": 47.5}, "polarisation_gained_in_each_field_uC_per_cm2": {"r²SCAN+rVV10": [4.43, 4.43], "PBEsol": [3.99, 3.99], "LDA": [4.12, 4.12]}, "energy_stored_in_each_field_J_per_cm3": {"r²SCAN+rVV10": [2.2, 2.2], "PBEsol": [1.97, 1.97], "LDA": [2.05, 2.05]}}, "soft_mode_along_a_b_c_per_cm": {"r²SCAN+rVV10": [106, 106, 208], "PBEsol": [109, 109, 255], "LDA": [171, 171, 261]}, "its_share_of_the_ions'_permittivity": {"r²SCAN+rVV10": [0.35, 0.47, 0.13], "PBEsol": [0.23, 0.33, 0.16], "LDA": [0.45, 0.45, 0.18]}, "the_cell's_lowest_and_highest_optical_vibration_per_cm": {"PBEsol": [109, 851]}, "gap_eV": {"r²SCAN+rVV10": 2.21, "PBEsol": 1.85, "LDA": 1.74, "HSE06": 3.45, "dielectric-dependent hybrid": 3.4}, "dielectric-dependent_hybrid's_share_of_exact_exchange": 0.167, "space_group": {"r²SCAN+rVV10": "P-1", "PBEsol": "P-1", "LDA": "C2/m"}, "a_b_c_A": {"r²SCAN+rVV10": [4.501, 4.506, 2.832], "PBEsol": [4.49, 4.496, 2.841], "LDA": [4.407, 4.407, 2.841]}, "angles_deg": {"r²SCAN+rVV10": [90.1, 90.3, 88.1], "PBEsol": [90.0, 90.4, 88.7], "LDA": [89.9, 90.1, 89.9]}, "volume_per_formula_unit_A3": {"r²SCAN+rVV10": 28.71, "PBEsol": 28.67, "LDA": 27.59}, "mean_polar_shift_of_Ti_along_a_b_c_A": {"r²SCAN+rVV10": [0.0, 0.0, 0.0], "PBEsol": [0.0, 0.0, 0.0], "LDA": [0.0, 0.0, 0.0]}, "what_explains_them_in_r²SCAN+rVV10": {"by_element": {"Ti": {"mean_bond_A": 1.938, "shortest_bond_A": 1.822, "coordination": 5.7, "largest_shift_A": 0.14, "mean_PBEsol_born_charge_along_a_b_c_e": [5.45, 5.41, 6.6]}, "Si": {"mean_bond_A": 1.76, "shortest_bond_A": 1.708, "coordination": 5.3, "largest_shift_A": 0.29, "mean_PBEsol_born_charge_along_a_b_c_e": [4.22, 4.17, 4.98]}, "O": {"largest_shift_A": 0.23, "mean_PBEsol_born_charge_along_a_b_c_e": [-2.49, -2.47, -2.99]}}, "framework's_bonds": {"ideal": 48, "lost": 2, "new": 0}, "valence_edge": {"over_the_mean_potential_at_the_oxygen_cores_eV": 122.96, "elements'_shares": {"O": 0.97}}, "conduction_edge": {"over_the_mean_potential_at_the_oxygen_cores_eV": 125.16, "elements'_shares": {"Ti": 0.89, "O": 0.09}}}, "changes": {"from": "rutile TiO₂, stress-free", "1000 over the mean static permittivity": {"r²SCAN+rVV10": 19.2, "PBEsol": 21.3, "LDA": 18.3, "methods_agree_on_the_sign": "yes"}, "the permittivity between fields of ±1 MV/cm along the most polarisable axis": {"r²SCAN+rVV10": -253.0, "PBEsol": -369.0, "LDA": -224.5, "methods_agree_on_the_sign": "yes"}, "the gap, in eV": {"r²SCAN+rVV10": 0.0, "PBEsol": -0.02, "LDA": -0.1, "HSE06": 0.05, "dielectric-dependent hybrid": 0.4, "methods_agree_on_the_sign": "no"}}, "r²SCAN+rVV10_structure": {"cell_A": [[4.575, 4.58, -0.018], [4.426, -4.431, -0.008], [-4.484, -0.068, -5.652]], "fractional_positions": {"Ti": "0.3750 0.8750 0.7500; 0.1417 0.6126 0.2476; 0.6083 0.1374 0.2524; 0.9937 0.9840 0.0062; 0.7563 0.7660 0.4938", "Si": "0.8750 0.3750 0.7500; 0.2152 0.2573 0.5154; 0.5348 0.4927 0.9846", "O": "0.3752 0.1955 0.7510; 0.3748 0.5545 0.7490; 0.0530 0.7521 0.5016; 0.4515 0.7521 0.5001; 0.1395 0.3284 0.2882; 0.1386 0.9583 0.2889; 0.1664 0.4946 0.9809; 0.8796 0.0851 0.7576; 0.8704 0.6649 0.7424; 0.5836 0.2554 0.5191; 0.9537 0.2577 0.5200; 0.6105 0.4216 0.2118; 0.2985 0.9979 0.9999; 0.6970 0.9979 0.9984; 0.6114 0.7917 0.2111; 0.7963 0.4923 0.9800"}}, "notes_on_the_results": {"doubts": ["The functionals end in different space groups, which adds to their differences."]}, "run_times": ["a search with the learned potential PET-MAD, 4 runs (24 atoms): 71 to 154 s each on 16 vCPUs (AMD EPYC).", "PBEsol relaxation in VASP, 8 runs (24 atoms): 53 to 312 s each on 16 vCPUs (AMD EPYC, Intel Xeon).", "PBEsol forces on displaced atoms in VASP, 9 runs (24 atoms): 514 to 1,267 s each on 16 vCPUs (AMD EPYC, Intel Xeon).", "r²SCAN+rVV10 relaxation in VASP, 5 runs (24 atoms): 347 to 1,289 s each on 16 vCPUs (AMD EPYC).", "PBEsol permittivity and Born charges by perturbation theory in VASP, 3 runs (24 atoms): 578 to 918 s each on 16 vCPUs (AMD EPYC).", "r²SCAN+rVV10 forces on displaced atoms in VASP, 10 runs (24 atoms): 363 to 1,378 s each on 16 vCPUs (AMD EPYC, Intel Xeon).", "r²SCAN+rVV10 relaxation under constant forces in VASP (24 atoms): 828 s on 16 vCPUs (Intel Xeon).", "r²SCAN+rVV10 levels on a fine mesh in VASP (24 atoms): 313 s on 16 vCPUs (Intel Xeon).", "PBEsol relaxation under constant forces in VASP (24 atoms): 300 s on 16 vCPUs (AMD EPYC).", "PBEsol levels on a fine mesh in VASP, 5 runs (24 atoms): 173 to 243 s each on 16 vCPUs (AMD EPYC).", "LDA relaxation in VASP, 4 runs (24 atoms): 47 to 478 s each on 16 vCPUs (AMD EPYC, Intel Xeon).", "LDA forces on displaced atoms in VASP, 5 runs (24 atoms): 103 to 500 s each on 16 vCPUs (AMD EPYC, Intel Xeon).", "LDA permittivity and Born charges by perturbation theory in VASP (24 atoms): 585 s on 16 vCPUs (Intel Xeon).", "LDA relaxation under constant forces in VASP (24 atoms): 232 s on 16 vCPUs (AMD EPYC).", "LDA levels on a fine mesh in VASP (24 atoms): 188 s on 16 vCPUs (Intel Xeon).", "HSE06 single point in VASP, 4 runs (24 atoms): 460 to 637 s each on 32 vCPUs (AMD EPYC, Intel Xeon).", "dielectric-dependent hybrid single point in VASP (24 atoms): 438 s on 32 vCPUs (AMD EPYC)."]}